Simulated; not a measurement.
{"series": "A molecule breaks one of a surface atom's bonds (the etchant: HF; the surface: amorphous Si₃N₄ with 4.3 NH₂ and 4.3 NH per nm²; the site: 1; the bond: to *N (a back bond); the atom's end groups: F₃; the atom's bonds to the solid: 1; the earlier steps: 2 × HF)", "what_changes": "the proton's relay", "about": "These values are gathered from the members' own records, and the series may have further members that aren't given here. A pair of members is compared in the methods that have both. The methods disagree on it if two put it in opposite orders, each by more than any stated margin, and it's otherwise too close to tell if one is within that margin. Signs are counted likewise. A percentage is null where the mean size is within the margin. Agreement between methods doesn't show that they're right.", "quantities": [{"quantity": "the barrier from the lowest earlier minimum on the surface to the saddle, in eV"}, {"quantity": "the largest rise on the whole way from the reactants to the products, any desorption included, in eV", "methods_and_checks": ["Plane-wave PAW DFT on slabs in VASP 6.6.1, with no zero-point terms. A learned potential proposed the structures, r²SCAN+rVV10 converged them, and any other method is a single point on those. Where 17 saddles from the same search were set against experiments, mostly for small molecules on silicon and metals, r²SCAN+rVV10's energy from the gas was off by 0.38 eV on average (70% of their mean size), and too low in 16. Against seven measured activation energies of eliminations from silanes, halodisilanes and germanes in the gas, r²SCAN+rVV10 with zero-point terms was off by 0.18 eV on average (8%), and missed our mark on the changes between like reactions (0.28 eV off, or about 100% of their mean size). On those molecules ωB97M-V (7%) and CCSD(T) (5%) met our marks. The highest step of one atom's removal didn't predict the measured activation energies of eight whole etches of Si and SiO₂, and missed our mark. Three of those, all by halogens or their atoms, had a stage for which no path to a stable product was found, and the other five were off by 0.8 eV on average (about 80%). These checks, and any counts of repeated searches, are from calculations in our DFT code, another code. The quickest 26 of 28 steps that were searched afresh in both codes had the same sort of outcome, though in one a search found only a part of the path. Their r²SCAN+rVV10 barriers and other energies differed by a mean 0.018 eV (under 2%), and by at most 0.05 eV but for two reaction energies (0.13 and 0.28 eV), whose searches probably found different products. The other 2 weren't compared. RPBE has no dispersion term, so can put a state that dispersion binds, as it does a large adsorbed molecule, far too high. The methods' agreement is therefore also counted without it."]}, {"quantity": "the saddle's energy from the gas, in eV"}, {"quantity": "the adsorption energy, in eV", "methods_and_checks": ["Plane-wave PAW DFT on slabs in VASP 6.6.1, with no zero-point terms. A learned potential proposed the structures, r²SCAN+rVV10 converged them, and any other method is a single point on those. Where 17 saddles from the same search were set against experiments, mostly for small molecules on silicon and metals, r²SCAN+rVV10's energy from the gas was off by 0.38 eV on average (70% of their mean size), and too low in 16. Against seven measured activation energies of eliminations from silanes, halodisilanes and germanes in the gas, r²SCAN+rVV10 with zero-point terms was off by 0.18 eV on average (8%), and missed our mark on the changes between like reactions (0.28 eV off, or about 100% of their mean size). On those molecules ωB97M-V (7%) and CCSD(T) (5%) met our marks. The highest step of one atom's removal didn't predict the measured activation energies of eight whole etches of Si and SiO₂, and missed our mark. Three of those, all by halogens or their atoms, had a stage for which no path to a stable product was found, and the other five were off by 0.8 eV on average (about 80%). These checks, and any counts of repeated searches, are from calculations in our DFT code, another code. The quickest 26 of 28 steps that were searched afresh in both codes had the same sort of outcome, though in one a search found only a part of the path. Their r²SCAN+rVV10 barriers and other energies differed by a mean 0.018 eV (under 2%), and by at most 0.05 eV but for two reaction energies (0.13 and 0.28 eV), whose searches probably found different products. The other 2 weren't compared. RPBE has no dispersion term, so can put a state that dispersion binds, as it does a large adsorbed molecule, far too high. The methods' agreement is therefore also counted without it."], "members": [{"member": "H₂O", "note": "Its own record lists a doubt. In its adsorbed complex a proton is shared or has passed to a base.", "r²SCAN+rVV10": -1.45, "HSE06-D3(BJ)": -1.31, "rev-vdW-DF2": -1.36, "RPBE": -0.67}, {"member": "NH₃", "note": "Its own record lists a doubt.", "r²SCAN+rVV10": -1.42, "HSE06-D3(BJ)": -1.27, "rev-vdW-DF2": -1.3, "RPBE": -0.44}, {"member": "a group of the surface", "note": "Its own record lists a doubt.", "r²SCAN+rVV10": -0.81, "HSE06-D3(BJ)": -0.74, "rev-vdW-DF2": -0.76, "RPBE": -0.4}, {"member": "none", "note": "Its own record lists a doubt.", "r²SCAN+rVV10": -0.85, "HSE06-D3(BJ)": -0.76, "rev-vdW-DF2": -0.8, "RPBE": -0.48}], "agreement": {"margin": 0.03, "all methods but RPBE": {"on_each_member's_sign": {"agree": 4, "disagree": 0}, "on_each_pair's_order": {"agree": 4, "disagree": 0, "too_close_to_tell": 2}}, "all methods": {"on_each_member's_sign": {"agree": 4, "disagree": 0}, "on_each_pair's_order": {"agree": 3, "disagree": 1, "too_close_to_tell": 2}}, "HSE06-D3(BJ) against r²SCAN+rVV10": {"on_each_member's_sign": {"agree": 4, "disagree": 0}, "on_each_pair's_order": {"agree": 4, "disagree": 0, "too_close_to_tell": 2}, "mean_difference": 0.112, "mean_absolute_difference_as_percent_of_the_mean_size": 9.9, "mean_absolute_difference_in_changes_between_members_as_percent_of_their_mean_size": 11.6}, "rev-vdW-DF2 against r²SCAN+rVV10": {"on_each_member's_sign": {"agree": 4, "disagree": 0}, "on_each_pair's_order": {"agree": 5, "disagree": 0, "too_close_to_tell": 1}, "mean_difference": 0.0775, "mean_absolute_difference_as_percent_of_the_mean_size": 6.8, "mean_absolute_difference_in_changes_between_members_as_percent_of_their_mean_size": 10.0}, "RPBE against r²SCAN+rVV10": {"on_each_member's_sign": {"agree": 4, "disagree": 0}, "on_each_pair's_order": {"agree": 4, "disagree": 1, "too_close_to_tell": 1}, "mean_difference": 0.635, "mean_absolute_difference_as_percent_of_the_mean_size": 56.1, "mean_absolute_difference_in_changes_between_members_as_percent_of_their_mean_size": 88.4}}}, {"quantity": "the reaction energy, in eV", "methods_and_checks": ["Plane-wave PAW DFT on slabs in VASP 6.6.1, with no zero-point terms. A learned potential proposed the structures, r²SCAN+rVV10 converged them, and any other method is a single point on those. Where 17 saddles from the same search were set against experiments, mostly for small molecules on silicon and metals, r²SCAN+rVV10's energy from the gas was off by 0.38 eV on average (70% of their mean size), and too low in 16. Against seven measured activation energies of eliminations from silanes, halodisilanes and germanes in the gas, r²SCAN+rVV10 with zero-point terms was off by 0.18 eV on average (8%), and missed our mark on the changes between like reactions (0.28 eV off, or about 100% of their mean size). On those molecules ωB97M-V (7%) and CCSD(T) (5%) met our marks. The highest step of one atom's removal didn't predict the measured activation energies of eight whole etches of Si and SiO₂, and missed our mark. Three of those, all by halogens or their atoms, had a stage for which no path to a stable product was found, and the other five were off by 0.8 eV on average (about 80%). These checks, and any counts of repeated searches, are from calculations in our DFT code, another code. The quickest 26 of 28 steps that were searched afresh in both codes had the same sort of outcome, though in one a search found only a part of the path. Their r²SCAN+rVV10 barriers and other energies differed by a mean 0.018 eV (under 2%), and by at most 0.05 eV but for two reaction energies (0.13 and 0.28 eV), whose searches probably found different products. The other 2 weren't compared. RPBE has no dispersion term, so can put a state that dispersion binds, as it does a large adsorbed molecule, far too high. The methods' agreement is therefore also counted without it. A relay comes back unchanged, so it can't change this energy. Any differences here only show which forms of the surface and the product each case's search found."], "members": [{"member": "H₂O", "note": "Its own record lists a doubt. In its adsorbed complex a proton is shared or has passed to a base.", "r²SCAN+rVV10": -0.14, "HSE06-D3(BJ)": 0.03, "rev-vdW-DF2": -0.11, "RPBE": -0.52}, {"member": "NH₃", "note": "Its own record lists a doubt.", "r²SCAN+rVV10": -0.14, "HSE06-D3(BJ)": 0.03, "rev-vdW-DF2": -0.11, "RPBE": -0.52}, {"member": "a group of the surface", "note": "Its own record lists a doubt. It's to the lowest product found. The path's own is +0.04 eV in r²SCAN+rVV10.", "r²SCAN+rVV10": -0.14, "HSE06-D3(BJ)": 0.03, "rev-vdW-DF2": -0.11, "RPBE": -0.52}, {"member": "none", "note": "Its own record lists a doubt.", "r²SCAN+rVV10": -0.14, "HSE06-D3(BJ)": 0.03, "rev-vdW-DF2": -0.11, "RPBE": -0.52}], "agreement": {"margin": 0.03, "all methods but RPBE": {"on_each_member's_sign": {"agree": 0, "disagree": 0, "too_close_to_tell": 4}, "on_each_pair's_order": {"agree": 0, "disagree": 0, "too_close_to_tell": 6}}, "all methods": {"on_each_member's_sign": {"agree": 0, "disagree": 0, "too_close_to_tell": 4}, "on_each_pair's_order": {"agree": 0, "disagree": 0, "too_close_to_tell": 6}}, "HSE06-D3(BJ) against r²SCAN+rVV10": {"on_each_member's_sign": {"agree": 0, "disagree": 0, "too_close_to_tell": 4}, "on_each_pair's_order": {"agree": 0, "disagree": 0, "too_close_to_tell": 6}, "mean_difference": 0.17, "mean_absolute_difference_as_percent_of_the_mean_size": 121.4, "mean_absolute_difference_in_changes_between_members_as_percent_of_their_mean_size": null}, "rev-vdW-DF2 against r²SCAN+rVV10": {"on_each_member's_sign": {"agree": 4, "disagree": 0}, "on_each_pair's_order": {"agree": 0, "disagree": 0, "too_close_to_tell": 6}, "mean_difference": 0.03, "mean_absolute_difference_as_percent_of_the_mean_size": 21.4, "mean_absolute_difference_in_changes_between_members_as_percent_of_their_mean_size": null}, "RPBE against r²SCAN+rVV10": {"on_each_member's_sign": {"agree": 4, "disagree": 0}, "on_each_pair's_order": {"agree": 0, "disagree": 0, "too_close_to_tell": 6}, "mean_difference": -0.38, "mean_absolute_difference_as_percent_of_the_mean_size": 271.4, "mean_absolute_difference_in_changes_between_members_as_percent_of_their_mean_size": null}}}]}